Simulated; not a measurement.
{"material": "amorphous SiO₂/largely crystalline HfO₂ with an oxide layer of 50% Mg and 50% Ti", "family": "dipole layers between amorphous silica and largely crystalline hafnia", "design": {"dopant": "Mg", "codopant": "Ti", "share": 50}, "added_cations_1e14_per_cm2": {"Mg": 3.63, "Ti": 3.63}, "method": "Learned potentials made this structure. NEP89 quenched the two films, and PET-MAD relaxed them, and then, with every mass set to 25 u, melted the middle of the stack at 5000 K, held it at 3200 K for 4.5 ps, cooled it to 1400 K in 9 ps and then to 100 K, and relaxed it. r²SCAN at 500 eV (PAW, Γ point, dipole correction) then relaxed it for up to 12 steps, towards 0.12 eV/Å. Atoms tagged 0 stayed where the potentials put them, and those tagged 2 moved as one body. The undoped stacks' and crystalline oxides' values were calculated beforehand in the DFT code, with the same PAW files. A threshold shift is the vacuum step of a blank, which is the same stack with a layer of HfO₂, less this stack's.", "check_against_measurements": "This method missed its check: for six elements, differences between mean shifts were 0.32 V off, where 0.25 was allowed and predicting no change gives 0.44. That supports a large change's direction, and not its size. The other quantities are unchecked. Measured with Ti alone, in other stacks: about +0.25 V for 1 nm of its oxide (Maeng et al., Applied Physics Letters 96, 082905, 2010).", "limits": "There is no silicon channel, gate metal or fixed charge, and the layer was put at the interface by hand. The potentials have no explicit long-range electrostatics. PET-MAD's energies favour large dipoles more than r²SCAN's do, so it probably exaggerates differences between layers. The slab's free faces can set its gap. The melt's height is fixed by an assumed volume for each oxide, which the added thickness mostly repeats.", "note": "This is one small glass. Its step scatters from glass to glass by 0.6 to 1.2 V, depending on the layer, so only the mean of many is a prediction. A state's shares are as the DFT code divides it among the atoms, and another division would give other shares.", "zero_of_the_shifts": "The blank only adds HfO₂ to HfO₂, which should shift nothing, yet its vacuum step lies 0.26 ± 0.05 V from that of the stack with no layer, for an unknown cause. So the zero of these shifts is unsure by about that much, and those from the blank were mostly more negative than the measured ones. This layer's mean shift is negative from the blank and positive from the stack with no layer, so the calculation doesn't show which way it moves a threshold.", "threshold_shift_of_all_cells_V": {"mean": -0.203, "standard_error": 0.084, "cells": 128, "mean_from_the_stack_with_no_layer": 0.062}, "r2SCAN": {"vacuum_step_hafnia_less_silica_eV": -0.655, "slab_gap_eV": 2.599, "highest_filled_state_shares": {"Si": 0.0, "O": 0.94, "Hf": 0.06, "Mg": 0.0, "Ti": 0.0}, "lowest_empty_state_shares": {"Si": 0.01, "O": 0.17, "Hf": 0.01, "Mg": 0.01, "Ti": 0.79}, "threshold_shift_V": -0.971, "largest_force_left_eV_per_angstrom": 0.103, "dopants": {"Mg": {"effective_coordination_number": 3.7, "oxygen_bond_angstrom": 1.981, "share_of_its_oxygens_on_Si": 0.71, "share_of_its_oxygens_on_Hf": 0.59}, "Ti": {"effective_coordination_number": 4.41, "oxygen_bond_angstrom": 1.876, "share_of_its_oxygens_on_Si": 0.22, "share_of_its_oxygens_on_Hf": 0.83}}, "Si_O_Si_bridges": 39, "oxygens_on_one_Si": 18, "O_O_bonds": 0}, "structure_from_the_learned_potentials": {"cell_angstrom": [10.5, 10.5, 29.0], "elements": "Si Si O O Si O O Si O Si Si Si O O O O Si Si O O O O Si O O O O O Si O Si O O O O O Si O Si O Si O O O O O O O O O Si O Si Si Si Si O Si O O O O O Si Si O O O O O O Si O O O O O O Hf O O O O O Hf O O Hf O Hf O O Hf O O O Hf Hf O Hf Hf O O Hf O O O O Hf Hf O Hf Hf Hf O O O O Hf O O O O O O O Hf O Hf Hf O O Hf O O O O Hf Hf Hf O Hf O O Mg O O O Mg Mg O Mg O Ti Ti O Ti O O Ti O O O O", "tags": "10011110111001011101001010100101101010011100011111101000111000010011101011221221211222222111112112122221121222212121111222111111212221212121112211111111111111111111", "positions_angstrom": [[8.529, 5.669, 14.289], [10.06, 7.42, 6.53], [2.42, 7.739, 7.668], [3.61, 7.805, 9.932], [4.701, 5.291, 18.041], [0.674, 3.286, 9.844], [6.405, 4.139, 10.576], [6.4, 3.985, 7.076], [5.176, 10.1, 10.621], [2.678, 5.781, 13.726], [6.918, 0.93, 12.94], [7.18, 6.887, 6.224], [9.618, 8.591, 7.582], [1.241, 5.064, 13.567], [2.889, 2.609, 8.592], [9.68, 0.766, 10.716], [10.009, 2.394, 10.795], [7.795, 4.469, 9.84], [6.654, 5.325, 6.134], [0.249, 6.26, 10.894], [2.307, 5.9, 5.872], [6.117, 7.909, 5.493], [5.084, 4.617, 11.285], [0.992, 3.598, 7.066], [3.815, 4.498, 10.237], [8.722, 7.001, 5.664], [9.203, 8.387, 11.378], [6.251, 1.048, 8.64], [8.091, 9.01, 7.946], [4.665, 3.486, 12.306], [3.432, 8.661, 8.518], [2.082, 0.996, 10.723], [2.802, 7.077, 14.683], [0.709, 1.144, 8.514], [6.229, 2.128, 13.804], [4.889, 4.062, 7.646], [9.3, 6.691, 11.304], [2.571, 5.163, 8.347], [4.986, 8.916, 6.118], [0.738, 9.376, 10.037], [1.601, 0.162, 9.488], [0.276, 10.015, 12.718], [0.806, 8.001, 5.626], [0.138, 6.085, 7.291], [6.625, 2.439, 6.495], [6.005, 5.723, 18.887], [7.104, 1.074, 11.3], [7.088, 6.214, 14.796], [8.734, 3.245, 10.318], [8.273, 5.971, 10.21], [3.938, 7.277, 11.43], [2.778, 10.134, 8.511], [10.143, 9.719, 11.191], [1.266, 2.675, 8.401], [3.678, 4.028, 8.712], [6.469, 0.862, 7.015], [2.788, 6.293, 12.094], [4.729, 10.009, 12.214], [8.271, 0.806, 13.819], [7.447, 4.266, 8.275], [7.717, 10.283, 6.959], [4.834, 8.659, 7.724], [3.55, 8.438, 5.431], [6.577, 0.198, 10.001], [1.484, 5.181, 7.121], [7.299, 7.582, 7.709], [10.457, 2.642, 12.307], [7.64, 9.558, 9.44], [5.206, 6.234, 11.556], [5.354, 0.035, 6.09], [4.039, 8.56, 12.391], [2.321, 7.546, 6.053], [1.537, 6.712, 17.211], [4.027, 2.257, 15.528], [3.615, 4.371, 23.518], [6.06, 7.865, 23.565], [7.647, 0.924, 19.845], [6.38, 6.113, 21.753], [7.497, 0.866, 22.033], [10.084, 6.025, 18.674], [3.659, 6.11, 21.557], [4.346, 1.272, 18.296], [0.887, 3.602, 16.093], [8.914, 9.613, 21.556], [7.497, 4.364, 22.039], [8.868, 7.866, 23.514], [3.614, 0.866, 23.508], [2.248, 7.862, 22.035], [6.055, 0.861, 23.558], [3.342, 7.466, 16.547], [6.393, 1.085, 16.499], [1.697, 1.171, 17.526], [10.182, 7.37, 16.719], [7.777, 7.837, 19.966], [8.862, 0.868, 23.51], [7.215, 9.394, 17.728], [9.837, 10.037, 14.554], [10.162, 6.113, 23.142], [0.455, 2.952, 18.784], [2.248, 4.365, 22.039], [4.913, 9.611, 23.137], [6.379, 2.616, 21.751], [1.134, 9.614, 21.755], [8.141, 6.042, 19.18], [10.145, 1.412, 15.294], [6.059, 4.36, 23.569], [9.741, 6.221, 15.194], [8.907, 2.619, 21.557], [4.911, 6.112, 23.145], [2.245, 0.865, 22.038], [3.658, 2.621, 21.558], [9.06, 2.39, 19.429], [7.5, 7.863, 22.039], [2.605, 2.468, 19.035], [1.129, 6.113, 21.748], [10.128, 8.806, 18.276], [5.223, 8.49, 16.324], [8.009, 4.155, 19.821], [8.545, 9.658, 19.324], [8.866, 4.371, 23.515], [3.661, 9.611, 21.552], [1.128, 2.614, 21.748], [2.25, 0.769, 19.966], [1.814, 7.998, 19.874], [2.23, 4.37, 19.906], [10.108, 0.522, 19.288], [0.366, 3.429, 14.144], [3.576, 6.354, 18.618], [10.161, 9.613, 23.144], [1.517, 6.146, 19.217], [0.81, 7.861, 23.565], [0.804, 0.865, 23.566], [4.91, 2.614, 23.144], [6.381, 3.616, 16.162], [0.809, 4.361, 23.565], [5.108, 8.728, 19.398], [3.618, 7.864, 23.507], [1.384, 9.861, 18.774], [10.159, 2.614, 23.142], [7.725, 2.268, 15.481], [4.215, 3.747, 18.106], [5.082, 9.854, 17.943], [6.384, 9.612, 21.745], [8.908, 6.116, 21.556], [4.878, 6.974, 20.076], [4.686, 5.874, 16.532], [3.802, 4.708, 14.19], [6.094, 10.032, 13.086], [1.814, 0.895, 12.539], [1.659, 5.098, 10.74], [8.815, 2.378, 17.334], [5.567, 5.053, 15.043], [8.744, 3.97, 14.439], [5.123, 2.343, 16.902], [3.96, 2.53, 13.719], [3.002, 9.224, 17.569], [0.273, 2.237, 17.002], [8.106, 6.926, 17.294], [3.808, 0.69, 12.841], [7.101, 8.125, 16.315], [0.471, 8.928, 15.685], [2.133, 2.43, 13.693], [8.341, 8.866, 15.268], [8.771, 6.114, 12.742]]}, "structure_after_r2SCAN": {"cell_angstrom": [10.5, 10.5, 29.0], "elements": "Si Si O O Si O O Si O Si Si Si O O O O Si Si O O O O Si O O O O O Si O Si O O O O O Si O Si O Si O O O O O O O O O Si O Si Si Si Si O Si O O O O O Si Si O O O O O O Si O O O O O O Hf O O O O O Hf O O Hf O Hf O O Hf O O O Hf Hf O Hf Hf O O Hf O O O O Hf Hf O Hf Hf Hf O O O O Hf O O O O O O O Hf O Hf Hf O O Hf O O O O Hf Hf Hf O Hf O O Mg O O O Mg Mg O Mg O Ti Ti O Ti O O Ti O O O O", "tags": "10011110111001011101001010100101101010011100011111101000111000010011101011221221211222222111112112122221121222212121111222111111212221212121112211111111111111111111", "positions_angstrom": [[8.724, 5.728, 14.257], [10.06, 7.42, 6.53], [2.42, 7.739, 7.668], [3.643, 7.855, 9.94], [4.897, 5.42, 17.95], [0.728, 3.272, 9.862], [6.565, 4.16, 10.67], [6.4, 3.985, 7.076], [5.299, 10.068, 10.638], [2.838, 5.79, 13.717], [7.055, 0.969, 12.928], [7.18, 6.887, 6.224], [9.618, 8.591, 7.582], [1.453, 4.983, 13.407], [2.889, 2.609, 8.592], [9.75, 0.779, 10.801], [10.055, 2.408, 10.78], [7.884, 4.468, 9.814], [6.654, 5.325, 6.134], [0.373, 6.347, 10.883], [2.307, 5.9, 5.872], [6.117, 7.909, 5.493], [5.186, 4.643, 11.241], [0.992, 3.598, 7.066], [3.94, 4.498, 10.202], [8.722, 7.001, 5.664], [9.261, 8.409, 11.381], [6.251, 1.048, 8.64], [8.091, 9.01, 7.946], [4.719, 3.524, 12.268], [3.432, 8.661, 8.518], [2.124, 0.996, 10.734], [2.904, 7.09, 14.66], [0.709, 1.144, 8.514], [6.295, 2.142, 13.758], [4.889, 4.062, 7.646], [9.401, 6.719, 11.264], [2.571, 5.163, 8.347], [4.986, 8.916, 6.118], [0.773, 9.388, 10.028], [1.625, 0.18, 9.49], [0.416, 9.995, 12.717], [0.806, 8.001, 5.626], [0.138, 6.085, 7.291], [6.625, 2.439, 6.495], [6.185, 5.841, 18.818], [7.18, 1.113, 11.282], [7.295, 6.305, 14.776], [8.791, 3.186, 10.177], [8.419, 5.96, 10.15], [4.039, 7.29, 11.398], [2.778, 10.134, 8.511], [10.221, 9.723, 11.21], [1.266, 2.675, 8.401], [3.678, 4.028, 8.712], [6.469, 0.862, 7.015], [2.927, 6.315, 12.104], [4.936, 9.962, 12.238], [8.414, 0.917, 13.815], [7.447, 4.266, 8.275], [7.717, 10.283, 6.959], [4.834, 8.659, 7.724], [3.55, 8.438, 5.431], [6.65, 0.222, 9.995], [1.484, 5.181, 7.121], [7.299, 7.582, 7.709], [10.447, 2.848, 12.261], [7.71, 9.584, 9.439], [5.315, 6.263, 11.479], [5.354, 0.035, 6.09], [4.214, 8.534, 12.409], [2.321, 7.546, 6.053], [1.708, 6.855, 17.14], [4.152, 2.285, 15.489], [3.769, 4.479, 23.41], [6.214, 7.973, 23.458], [7.822, 1.023, 19.735], [6.534, 6.221, 21.646], [7.65, 0.973, 21.926], [10.269, 6.126, 18.592], [3.813, 6.218, 21.449], [4.537, 1.406, 18.251], [1.092, 3.717, 16.033], [9.067, 9.721, 21.449], [7.651, 4.472, 21.932], [9.021, 7.973, 23.406], [3.768, 0.974, 23.401], [2.402, 7.97, 21.927], [6.209, 0.968, 23.45], [3.521, 7.577, 16.49], [6.555, 1.194, 16.476], [1.92, 1.312, 17.441], [10.345, 7.479, 16.647], [7.938, 7.948, 19.862], [9.015, 0.975, 23.402], [7.412, 9.472, 17.614], [10.012, 10.122, 14.547], [10.315, 6.221, 23.035], [0.626, 3.074, 18.728], [2.402, 4.472, 21.932], [5.067, 9.719, 23.029], [6.532, 2.723, 21.643], [1.287, 9.722, 21.648], [8.337, 6.15, 19.114], [10.357, 1.521, 15.232], [6.213, 4.468, 23.461], [9.968, 6.32, 15.094], [9.061, 2.726, 21.449], [5.064, 6.22, 23.037], [2.399, 0.973, 21.93], [3.812, 2.729, 21.451], [9.219, 2.497, 19.343], [7.654, 7.971, 21.931], [2.803, 2.581, 18.985], [1.283, 6.22, 21.64], [10.308, 8.884, 18.221], [5.409, 8.61, 16.207], [8.173, 4.256, 19.718], [8.726, 9.754, 19.227], [9.019, 4.479, 23.407], [3.815, 9.719, 21.445], [1.282, 2.722, 21.64], [2.404, 0.865, 19.863], [2.005, 8.12, 19.768], [2.414, 4.485, 19.803], [10.279, 0.643, 19.121], [0.546, 3.361, 14.115], [3.754, 6.474, 18.514], [10.314, 9.72, 23.036], [1.693, 6.266, 19.132], [0.964, 7.969, 23.457], [0.958, 0.973, 23.459], [5.064, 2.721, 23.036], [6.527, 3.715, 16.08], [0.962, 4.469, 23.457], [5.295, 8.85, 19.257], [3.771, 7.972, 23.4], [1.573, 9.97, 18.65], [10.313, 2.722, 23.034], [7.894, 2.383, 15.467], [4.385, 3.884, 18.0], [5.288, 9.989, 17.818], [6.538, 9.72, 21.638], [9.061, 6.223, 21.449], [5.044, 7.114, 19.977], [4.914, 6.022, 16.45], [3.967, 4.739, 14.201], [6.317, 10.016, 13.084], [2.075, 0.723, 12.551], [1.555, 4.975, 11.201], [8.99, 2.51, 17.247], [5.749, 5.158, 14.965], [8.908, 4.044, 14.45], [5.27, 2.455, 16.843], [4.132, 2.521, 13.679], [3.208, 9.362, 17.456], [0.481, 2.363, 16.972], [8.295, 7.0, 17.219], [4.018, 0.65, 12.851], [7.269, 8.175, 16.23], [0.687, 9.09, 15.684], [2.264, 2.352, 13.61], [8.576, 8.9, 15.227], [8.885, 6.097, 12.685]]}, "run_times": ["melt and quench of 2 cells with the learned potential PET-MAD, 64 runs (164 atoms): 3,174 to 5,339 s each on 4 vCPUs (AMD EPYC, Intel Xeon).", "r²SCAN relaxation, 128 runs (164 atoms): 105 to 850 s each on 16 vCPUs (AMD EPYC, Intel Xeon).", "HSE06 single point, 4 runs (164 atoms): 424 to 1,184 s each on 16 vCPUs (AMD EPYC, Intel Xeon)."]}